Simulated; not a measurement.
{"formula": "Au2Al", "space_group": "Pnma", "property": "surface energy and work function", "of": {"face": "(2 1 0)", "termination": "Au4Al2, with Au2Al at 2.24 Å beneath it as cut"}, "method": {"name": "r²SCAN on a slab", "program": "dft", "known_error": "In our r²SCAN tests, work functions were 0.2 eV too low on average and up to 0.7 (37 faces of 16 crystals), and five elements' mean surface energies within 21% of measurement; compounds' are untested."}, "notes": ["The surface stress is rough: in our test on one face of a metal, it went from 0.8 to 1.9 N/m with the mesh and the thickness.", "The cut breaks 19.0 Au–Al (2.64 to 2.84 Å) and 19.0 Au–Au (2.87 to 3.26 Å) bonds per nm², for the two new faces together.", "The slab is bare and stoichiometric. A learned potential (PET-OMat) chose its cut and starting positions, from which r²SCAN relaxed it. A reconstruction may have been missed, and no other thickness was tried.", "The values leave out spin–orbit coupling."], "structure": {"cell": {"a": 6.791, "b": 3.256, "c": 8.944}, "sites": [["Au", "4c", 0.085, 0.25, 0.1154], ["Au", "4c", 0.149, 0.25, 0.4235], ["Al", "4c", 0.1335, 0.25, 0.7225]], "relaxed_in": "r²SCAN", "starting_structure": "a calculated one from the Materials Project", "slab": {"atoms": 60, "thickness_A": 11.8, "surface_cell": {"a": 8.94, "b": 9.41, "gamma": 90.0}}}, "values": {"surface_energy_J_per_m2": 0.8, "work_function_eV": 4.8, "tensile_surface_stress_averaged_over_directions_N_per_m": 3.2, "outer_atoms_move_out_from_slab_middle_A": {"Au": {"least": -0.03, "greatest": 0.15}, "Al": -0.01}}, "ground_state": {"method": "r²SCAN", "program": "dft", "energy_above_hull_meV_per_atom": 0, "magnetic_order": "none"}, "run_times": {"this_property": ["The learned potential PET-OMat, first guess at the structure, which DFT may not use (12 atoms): 7 s on 4 vCPUs (AMD EPYC).", "The learned potential PET-OMat, screening and relaxations of candidate slabs, 3 runs (at most 112 atoms): from 46 s (1 face) to 5.1 min (15 faces) on 16 vCPUs, summing to 6.8 min.", "r²SCAN relaxation in a fixed cell, 3 runs (cell with vacuum): from 3.1 min (24 atoms, 72 k-points, 5 steps) to 17 min (60 atoms, 18 k-points, 12 steps) on 16 vCPUs, summing to 28 min.", "r²SCAN single point, 6 runs: from 13 s (12 atoms, 1,088 k-points) to 4.2 min (60 atoms, 42 k-points, cell with vacuum) on 16 vCPUs, summing to 9.1 min.", "Together these used 12 vCPU-hours.", "These runs were for 3 cuts of its faces together."]}}